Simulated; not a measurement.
{"formula": "LaS", "space_group": "Fm-3m", "property": "the elastic constants, and the bulk, shear and Young's moduli, in a hybrid", "method": {"name": "small strains in a hybrid, starting from the crystal as relaxed in r²SCAN0", "program": "dft", "run_in": "r²SCAN0", "as_run": ["The DFT code strained the relaxed crystal in r²SCAN0. Its stresses are corrected for a coarse k-mesh by runs of r²SCAN. r²SCAN has next to no gap there, so that correction is rough. With unscreened exchange a metal's shear constants may be further off."], "in_general": "The crystal is strained slightly along each independent direction, in the hybrid that relaxed it and its own magnetic order. Each cell's atoms are relaxed on a coarse k-mesh, and r²SCAN's change of stress on a fine one corrects for that, except in a magnetic or correlated insulator, or where a strain nearly closes r²SCAN's gap. The moduli are Hill's means at 0 K. The DFT code relaxes the crystal and each strained cell's atoms, and gives the stresses. Our own scripts combine them and fit the constants."}, "caution": "Some of these results are doubtful; see the notes after them.", "structure": {"cell": {"a": 5.872}, "sites": [["La", "4a", 0, 0, 0], ["S", "4b", 0.5, 0.5, 0.5]], "relaxed_in": "r²SCAN0", "starting_structure": "a measured one from the Crystallography Open Database"}, "values": {"bulk_modulus_in_GPa": 89, "shear_modulus_in_GPa": 43, "Young's_modulus_in_GPa": 111}, "notes_on_the_results": {"notes": ["The DFT code strained the relaxed crystal in r²SCAN0. Its stresses are corrected for a coarse k-mesh by runs of r²SCAN. r²SCAN has next to no gap there, so that correction is rough. With unscreened exchange a metal's shear constants may be further off.", "Elastic constants in GPa (atoms relaxed under strains of about 2%): C₁₁ = 206, C₁₂ = 30.5, C₄₄ = 25.3.", "A polycrystal, by Hill's mean: bulk modulus 88.9 GPa, shear modulus 42.7 GPa, Young's modulus 111 GPa, Poisson's ratio 0.29. The crystal is so anisotropic that the mean is only a rough guide, since Reuss's and Voigt's bounds put the shear modulus between 35.3 and 50.2 GPa.", "With 1,331 k-points on the coarse mesh in place of 1,024, the bulk and shear moduli are 88.9 and 44.9 GPa, and single strains' stiffnesses move by up to 9%.", "Held at the hybrid's lattice and not its own, and with its atoms relaxed, r²SCAN gives a bulk modulus of 87.7 GPa and a shear modulus of 41.9 GPa."], "on_the_method": {"caveats": ["With 1,331 k-points on the coarse mesh in place of 1,024, the bulk and shear moduli are 88.9 and 44.9 GPa, and single strains' stiffnesses move by up to 9%."]}}, "run_times": {"this_calculation": ["r²SCAN relaxation in a fixed cell for the elastic constants (2 atoms, 20×20×20 k-mesh, 1 step): 5 s on 4 vCPUs (AMD EPYC).", "r²SCAN relaxation in a fixed cell for the elastic constants, 2 runs (2 atoms, 20×20×20 k-mesh, 1 step): 9 to 14 s each on 16 vCPUs (Intel Xeon).", "r²SCAN0 relaxation in a fixed cell for the elastic constants, 2 runs (2 atoms, 1,024 k-points, 1 step): 95 to 96 s each on 16 vCPUs (AMD EPYC).", "r²SCAN single point for the elastic constants, 6 runs (2 atoms): from 3 s (11×11×11 k-mesh) to 21 s (20×20×20 k-mesh) on 4 vCPUs, summing to 53 s.", "r²SCAN0 single point for the elastic constants, 2 runs (2 atoms, 11×11×11 k-mesh): 1.9 to 3.3 min each on 16 vCPUs (AMD EPYC).", "Together these used 2.4 vCPU-hours."]}}